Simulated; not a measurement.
{"material": "Zr₂Cu on GaSb(001)", "family": "metallic compounds on III–V and II–VI semiconductors", "design": {"semiconductor": "GaSb", "face": "(001)", "contact": "Zr2Cu"}, "name": "Zr₂Cu on GaSb(001)", "semiconductor": "GaSb", "semiconductor_face": "(001)", "contact": "Zr2Cu", "contact_structure": "relaxed from COD 1524981", "contact_space_group": "I4/mmm", "spin": "none, so any magnetic order is left out", "terminating_element": null, "segregated_element": null, "method": "Periodic cells of alternating semiconductor and contact, each with two interfaces and its own orientation of the contact, which takes the strain. The learned potential PET-MAD chose each cell's endings and arrangement. Our DFT code then relaxed all but the semiconductor's middle in r²SCAN (PAW, 480 eV). A barrier joins r²SCAN's Fermi level to the bulk's HSE06 band edges through the electrostatic potential in that middle, with spin–orbit coupling in the valence edge. It and the interface energy are means of the cell's two interfaces. The interface energy is against the bulk semiconductor and the strained contact, whose strain energy is the learned potential's, at the chemical potentials given, which are in the middle of any range that is left free, and against the pure element for any added atoms. That with no reservoir has each cell at the potentials that favour it least, of those that the two crystals allow. A relaxation has settled once its forces are under 0.12 eV/Å and the next step promises under 0.03 eV, or once they are under 0.35 eV/Å and two steps have gained under 0.03 eV.", "check_against_measurements": {"summary": "This method failed its comparison with measurements on such contacts. Against 47 published barriers of cleanly laid contacts on III–V crystals, nearly all pure metals and two on an antimony-covered face, it was 0.30 eV off (root mean square), and 0.19 eV too low on average. The difference between two contacts on one crystal was 0.22 eV off, which is worse than the 0.17 eV of predicting none, though the difference between two semiconductors under one metal did beat that. These compounds, the ordered alloys and interface energies are unchecked. So these values are this method's, and aren't known to be a real contact's.", "properties": {}}, "notes": ["every interface is clean and at 0 K; the search lets the outer 3 to 4 Å of each crystal mix, which for a reactive metal can take up most or all of the contact, as that may be only 11 Å thick", "the search is short and can miss the lowest arrangement, and the barriers have no image lowering or band bending", "the k-mesh is shifted to leave out the zone's centre, so states at a band's very edge aren't sampled; a negative barrier means that the Fermi level lies in the band, and its size is rough", "VASP supplied the band edges' small steps from the k-mesh to the true extrema, and the spin–orbit shift"], "caution": "Some of these results are doubtful; see the notes after them.", "electron_barrier_eV": 0.31, "hole_barrier_eV": 0.23, "hse06_band_gap_eV": 0.54, "interface_energy_J_per_m2": -0.56, "interface_energy_with_no_reservoir_J_per_m2": -0.39, "values_are": "means over the cells", "cells_without_a_result": 0, "barrier_standard_error_eV": 0.12, "barrier_standard_error_is": "from the difference between a cell's two interfaces", "chemical_potentials_against_the_elements_eV": {"Ga": -0.23, "Sb": -0.23, "Zr": -0.1, "Cu": -0.2}, "cells": [{"contact_face": "(001)", "contact_strains_percent": [-4.7, -4.7], "area_angstrom2": 37.6, "formula": "Cu8Ga16Sb17Zr21", "electron_barrier_eV": 0.27, "hole_barrier_eV": 0.27, "interface_energy_J_per_m2": -0.82, "rough_electron_barriers_at_the_semiconductors_upper_and_lower_faces_from_the_field_in_its_middle_eV": [0.05, 0.5], "k_mesh": [4, 4, 1], "largest_force_eV_per_angstrom": 0.113, "relaxation_settled": true, "thickest_mixed_layer_angstrom": 3.0, "contact_atoms": 29, "contact_atoms_over_3.6_angstrom_from_the_semiconductors": 16, "structure_from_the_learned_potential": {"lattice_angstrom": [[4.336, 4.336, 0.0], [-4.336, 4.336, 0.0], [-0.201, -2.169, 39.096]], "species": ["Zr", "Zr", "Zr", "Zr", "Sb", "Sb", "Zr", "Zr", "Ga", "Ga", "Ga", "Ga", "Sb", "Sb", "Ga", "Ga", "Sb", "Sb", "Ga", "Ga", "Sb", "Sb", "Ga", "Ga", "Sb", "Sb", "Ga", "Ga", "Sb", "Sb", "Ga", "Ga", "Sb", "Sb", "Ga", "Ga", "Zr", "Sb", "Zr", "Zr", "Sb", "Sb", "Zr", "Zr", "Zr", "Zr", "Cu", "Cu", "Cu", "Cu", "Zr", "Zr", "Zr", "Zr", "Zr", "Zr", "Zr", "Zr", "Cu", "Cu", "Cu", "Cu"], "cartesian_positions_angstrom": [[-2.164, 4.326, -14.017], [2.164, 4.326, -14.02], [-0.001, 6.497, -13.954], [-0.001, 2.16, -13.953], [-2.166, 2.158, -11.81], [2.17, 2.16, -11.81], [4.337, 4.327, -11.49], [0.0, 4.328, -11.488], [-2.171, 4.333, -9.665], [2.166, 4.333, -9.665], [-0.003, 4.342, -8.453], [4.333, 4.342, -8.454], [0.0, 2.175, -6.915], [0.0, 6.511, -6.915], [-2.168, 2.168, -5.366], [2.168, 2.168, -5.366], [-2.168, 4.336, -3.833], [2.168, 4.336, -3.833], [0.0, 0.0, -2.3], [0.0, 4.336, -2.3], [0.0, 2.168, -0.766], [0.0, 6.504, -0.766], [-2.168, 2.168, 0.766], [2.168, 2.168, 0.766], [-2.168, 4.336, 2.3], [2.168, 4.336, 2.3], [0.0, 0.0, 3.833], [0.0, 4.336, 3.833], [0.0, 2.168, 5.366], [0.0, 6.504, 5.366], [-2.145, 2.165, 6.891], [2.132, 2.164, 6.906], [2.336, 4.331, 8.471], [-2.002, 4.337, 8.472], [0.269, 8.163, 10.213], [0.272, 4.839, 10.216], [-2.07, 6.501, 10.528], [-0.635, 2.16, 10.731], [-0.204, 4.159, 12.948], [4.135, 4.503, 12.948], [2.127, 2.165, 13.45], [1.781, 6.5, 13.492], [-0.202, 2.166, 15.475], [1.966, 4.337, 15.595], [-2.378, 4.324, 15.592], [-0.223, 6.495, 15.73], [2.087, 6.499, 17.394], [4.137, 4.469, 17.391], [-0.202, 4.2, 17.391], [1.819, 2.159, 17.388], [-0.209, 2.161, 19.275], [-2.374, 4.332, 19.202], [1.96, 4.326, 19.201], [-0.207, 6.498, 19.165], [1.947, 6.494, 21.478], [4.13, 4.314, 21.505], [-0.206, 4.34, 21.506], [1.978, 2.159, 21.483], [-0.197, 6.499, 23.312], [1.961, 4.328, 23.31], [-2.375, 4.323, 23.31], [-0.204, 2.162, 23.286]]}, "structure_relaxed_in_r2scan": {"lattice_angstrom": [[4.336, 4.336, 0.0], [-4.336, 4.336, 0.0], [-0.207, -2.167, 39.073]], "species": ["Zr", "Zr", "Zr", "Zr", "Sb", "Sb", "Zr", "Zr", "Ga", "Ga", "Ga", "Ga", "Sb", "Sb", "Ga", "Ga", "Sb", "Sb", "Ga", "Ga", "Sb", "Sb", "Ga", "Ga", "Sb", "Sb", "Ga", "Ga", "Sb", "Sb", "Ga", "Ga", "Sb", "Sb", "Ga", "Ga", "Zr", "Sb", "Zr", "Zr", "Sb", "Sb", "Zr", "Zr", "Zr", "Zr", "Cu", "Cu", "Cu", "Cu", "Zr", "Zr", "Zr", "Zr", "Zr", "Zr", "Zr", "Zr", "Cu", "Cu", "Cu", "Cu"], "cartesian_positions_angstrom": [[-2.173, 4.329, -14.018], [2.172, 4.33, -14.024], [-0.0, 6.491, -13.879], [-0.0, 2.169, -13.878], [-2.169, 2.159, -11.773], [2.168, 2.164, -11.773], [4.336, 4.33, -11.502], [-0.0, 4.33, -11.497], [-2.17, 4.333, -9.675], [2.17, 4.334, -9.672], [-0.0, 4.336, -8.437], [4.337, 4.336, -8.435], [-0.001, 2.167, -6.898], [-0.001, 6.503, -6.898], [-2.168, 2.168, -5.366], [2.168, 2.168, -5.366], [-2.168, 4.336, -3.833], [2.168, 4.336, -3.833], [0.0, 0.0, -2.3], [0.0, 4.336, -2.3], [0.0, 2.168, -0.766], [0.0, 6.504, -0.766], [-2.168, 2.168, 0.766], [2.168, 2.168, 0.766], [-2.168, 4.336, 2.3], [2.168, 4.336, 2.3], [0.0, 0.0, 3.833], [0.0, 4.336, 3.833], [0.0, 2.168, 5.366], [0.0, 6.504, 5.366], [-2.145, 2.167, 6.877], [2.14, 2.168, 6.895], [2.377, 4.328, 8.446], [-1.962, 4.342, 8.446], [0.365, 8.193, 10.259], [0.366, 4.808, 10.258], [-2.027, 6.502, 10.502], [-0.623, 2.165, 10.669], [-0.232, 4.121, 12.935], [4.103, 4.548, 12.935], [2.117, 2.167, 13.429], [1.737, 6.502, 13.465], [-0.228, 2.167, 15.479], [1.932, 4.335, 15.552], [-2.409, 4.331, 15.55], [-0.25, 6.499, 15.73], [2.058, 6.5, 17.402], [4.117, 4.457, 17.394], [-0.221, 4.212, 17.394], [1.818, 2.162, 17.381], [-0.209, 2.164, 19.249], [-2.383, 4.331, 19.185], [1.952, 4.333, 19.185], [-0.226, 6.501, 19.189], [1.945, 6.498, 21.46], [4.125, 4.324, 21.516], [-0.211, 4.338, 21.516], [1.967, 2.163, 21.464], [-0.212, 6.5, 23.298], [1.96, 4.333, 23.31], [-2.376, 4.327, 23.31], [-0.221, 2.163, 23.272]]}}, {"contact_face": "(101)", "contact_strains_percent": [3.0, -2.6], "area_angstrom2": 56.4, "formula": "Cu12Ga25Sb27Zr31", "electron_barrier_eV": 0.34, "hole_barrier_eV": 0.2, "interface_energy_J_per_m2": -0.29, "rough_electron_barriers_at_the_semiconductors_upper_and_lower_faces_from_the_field_in_its_middle_eV": [0.28, 0.41], "depth_of_the_deepest_atom_whose_bonding_differs_from_the_bulks_angstrom": 4.6, "k_mesh": [6, 4, 1], "largest_force_eV_per_angstrom": 0.076, "relaxation_settled": true, "thickest_mixed_layer_angstrom": 4.4, "contact_atoms": 43, "contact_atoms_over_3.6_angstrom_from_the_semiconductors": 19, "structure_from_the_learned_potential": {"lattice_angstrom": [[4.336, 4.336, 0.0], [-8.672, 4.336, 0.0], [-3.373, 0.645, 41.114]], "species": ["Zr", "Zr", "Zr", "Cu", "Cu", "Cu", "Zr", "Zr", "Zr", "Sb", "Zr", "Zr", "Sb", "Sb", "Zr", "Zr", "Ga", "Ga", "Ga", "Sb", "Sb", "Sb", "Ga", "Ga", "Ga", "Sb", "Sb", "Sb", "Ga", "Ga", "Ga", "Sb", "Sb", "Sb", "Ga", "Ga", "Ga", "Sb", "Sb", "Sb", "Ga", "Ga", "Ga", "Sb", "Sb", "Sb", "Ga", "Ga", "Ga", "Sb", "Sb", "Sb", "Ga", "Ga", "Ga", "Sb", "Sb", "Sb", "Ga", "Zr", "Zr", "Zr", "Sb", "Ga", "Sb", "Cu", "Sb", "Zr", "Zr", "Ga", "Zr", "Ga", "Cu", "Cu", "Zr", "Zr", "Zr", "Zr", "Zr", "Zr", "Cu", "Cu", "Cu", "Zr", "Zr", "Zr", "Zr", "Zr", "Zr", "Cu", "Cu", "Cu", "Zr", "Zr", "Zr"], "cartesian_positions_angstrom": [[-2.306, 0.709, -18.024], [-3.832, 3.597, -17.931], [-5.11, 6.576, -17.83], [-0.558, 5.235, -17.364], [-6.462, 4.243, -16.984], [1.023, 2.532, -16.974], [-1.558, 3.006, -15.932], [-2.635, 6.058, -15.793], [-0.312, 0.119, -15.674], [-4.404, 3.59, -14.991], [0.812, 4.984, -15.087], [-6.052, 6.052, -14.696], [0.087, 2.65, -13.398], [-3.6, 7.276, -13.274], [-2.295, 4.365, -12.982], [2.702, 4.704, -12.775], [-4.081, 1.95, -12.586], [-6.222, 6.349, -11.741], [-1.834, 6.589, -11.211], [-2.237, 4.17, -10.047], [2.114, 4.311, -10.045], [-6.483, 4.444, -9.867], [-0.067, 4.308, -8.508], [4.25, 4.355, -8.445], [-4.295, 4.359, -8.389], [-4.323, 6.53, -6.89], [-0.013, 2.182, -6.905], [-0.002, 6.479, -6.922], [-2.168, 2.168, -5.366], [-2.168, 6.504, -5.366], [2.168, 2.168, -5.366], [-2.168, 4.336, -3.833], [-6.504, 4.336, -3.833], [2.168, 4.336, -3.833], [4.336, 4.336, -2.3], [0.0, 4.336, -2.3], [-4.336, 4.336, -2.3], [0.0, 2.168, -0.766], [0.0, 6.504, -0.766], [-4.336, 6.504, -0.766], [-2.168, 6.504, 0.766], [2.168, 2.168, 0.766], [-2.168, 2.168, 0.766], [-6.504, 4.336, 2.3], [2.168, 4.336, 2.3], [-2.168, 4.336, 2.3], [0.0, 4.336, 3.833], [-4.336, 4.336, 3.833], [0.0, 0.0, 3.833], [0.0, 6.504, 5.366], [-4.336, 6.504, 5.366], [0.0, 2.168, 5.366], [2.088, 2.234, 6.89], [-2.171, 2.166, 6.943], [-2.1, 6.424, 6.932], [-6.56, 4.331, 8.419], [-2.127, 4.265, 8.576], [2.046, 4.4, 8.606], [-4.596, 6.548, 8.698], [-4.385, 4.476, 10.585], [-4.301, 8.582, 10.601], [-0.061, 4.248, 10.708], [-2.002, 6.615, 11.194], [-1.981, 1.842, 11.523], [-6.577, 6.432, 11.4], [-6.42, 4.263, 12.947], [-1.613, 4.13, 13.263], [-4.216, 2.579, 13.488], [-4.142, 6.174, 13.258], [-0.121, 0.534, 13.32], [1.662, 4.065, 13.558], [-7.084, 5.937, 14.943], [-6.127, 3.299, 15.217], [-0.172, 4.746, 15.343], [-1.361, 2.029, 15.553], [-4.382, 7.825, 15.792], [-2.785, 4.989, 15.868], [1.57, 3.725, 17.008], [-4.156, 2.379, 16.987], [-5.586, 5.185, 17.084], [-1.062, 3.914, 17.703], [-2.519, 7.021, 17.788], [0.349, 1.171, 17.711], [-1.954, 1.641, 19.078], [-3.392, 4.525, 19.123], [-4.876, 7.435, 19.114], [0.804, 3.289, 19.976], [-0.638, 6.134, 19.91], [-6.455, 4.718, 19.986], [-1.615, 3.584, 21.266], [-3.121, 6.571, 21.196], [-0.225, 0.944, 21.281], [-2.807, 1.162, 22.169], [-4.274, 3.944, 22.05], [-5.717, 6.946, 22.106]]}, "structure_relaxed_in_r2scan": {"lattice_angstrom": [[4.336, 4.336, 0.0], [-8.672, 4.336, 0.0], [-3.292, 0.836, 41.095]], "species": ["Zr", "Zr", "Zr", "Cu", "Cu", "Cu", "Zr", "Zr", "Zr", "Sb", "Zr", "Zr", "Sb", "Sb", "Zr", "Zr", "Ga", "Ga", "Ga", "Sb", "Sb", "Sb", "Ga", "Ga", "Ga", "Sb", "Sb", "Sb", "Ga", "Ga", "Ga", "Sb", "Sb", "Sb", "Ga", "Ga", "Ga", "Sb", "Sb", "Sb", "Ga", "Ga", "Ga", "Sb", "Sb", "Sb", "Ga", "Ga", "Ga", "Sb", "Sb", "Sb", "Ga", "Ga", "Ga", "Sb", "Sb", "Sb", "Ga", "Zr", "Zr", "Zr", "Sb", "Ga", "Sb", "Cu", "Sb", "Zr", "Zr", "Ga", "Zr", "Ga", "Cu", "Cu", "Zr", "Zr", "Zr", "Zr", "Zr", "Zr", "Cu", "Cu", "Cu", "Zr", "Zr", "Zr", "Zr", "Zr", "Zr", "Cu", "Cu", "Cu", "Zr", "Zr", "Zr"], "cartesian_positions_angstrom": [[-2.316, 0.607, -17.909], [-3.82, 3.486, -17.91], [-5.123, 6.489, -17.771], [-0.602, 5.124, -17.382], [-6.485, 4.174, -17.012], [0.934, 2.398, -17.058], [-1.563, 2.954, -15.919], [-2.611, 6.037, -15.785], [-0.246, 0.08, -15.627], [-4.413, 3.63, -15.01], [0.682, 4.986, -15.051], [-6.079, 6.101, -14.658], [0.05, 2.589, -13.343], [-3.607, 7.228, -13.225], [-2.329, 4.358, -12.984], [2.592, 4.712, -12.873], [-4.132, 2.049, -12.594], [-6.234, 6.412, -11.658], [-1.837, 6.598, -11.177], [-2.204, 4.162, -10.033], [2.151, 4.371, -10.054], [-6.468, 4.467, -9.859], [-0.033, 4.346, -8.506], [4.274, 4.385, -8.438], [-4.266, 4.376, -8.384], [-4.318, 6.549, -6.887], [-0.01, 2.209, -6.9], [0.002, 6.497, -6.909], [-2.168, 2.168, -5.366], [-2.168, 6.504, -5.366], [2.168, 2.168, -5.366], [-2.168, 4.336, -3.833], [-6.504, 4.336, -3.833], [2.168, 4.336, -3.833], [4.336, 4.336, -2.3], [0.0, 4.336, -2.3], [-4.336, 4.336, -2.3], [0.0, 2.168, -0.766], [0.0, 6.504, -0.766], [-4.336, 6.504, -0.766], [-2.168, 6.504, 0.766], [2.168, 2.168, 0.766], [-2.168, 2.168, 0.766], [-6.504, 4.336, 2.3], [2.168, 4.336, 2.3], [-2.168, 4.336, 2.3], [0.0, 4.336, 3.833], [-4.336, 4.336, 3.833], [0.0, 0.0, 3.833], [0.0, 6.504, 5.366], [-4.336, 6.504, 5.366], [0.0, 2.168, 5.366], [2.095, 2.306, 6.912], [-2.172, 2.155, 6.925], [-2.097, 6.452, 6.936], [-6.547, 4.374, 8.42], [-2.17, 4.253, 8.565], [2.057, 4.434, 8.624], [-4.452, 6.424, 8.624], [-4.41, 4.454, 10.653], [-4.271, 8.53, 10.562], [-0.106, 4.183, 10.684], [-2.017, 6.59, 11.187], [-1.981, 1.814, 11.577], [-6.639, 6.408, 11.399], [-6.422, 4.262, 12.946], [-1.627, 4.146, 13.265], [-4.231, 2.576, 13.481], [-4.183, 6.165, 13.254], [-0.123, 0.473, 13.32], [1.618, 4.063, 13.521], [-7.129, 5.962, 14.956], [-6.158, 3.305, 15.193], [-0.155, 4.744, 15.34], [-1.423, 1.962, 15.506], [-4.445, 7.785, 15.783], [-2.791, 4.975, 15.839], [1.53, 3.706, 17.087], [-4.141, 2.348, 17.012], [-5.582, 5.153, 17.087], [-1.102, 3.852, 17.611], [-2.523, 7.027, 17.696], [0.345, 1.157, 17.645], [-1.92, 1.648, 19.104], [-3.36, 4.535, 19.104], [-4.844, 7.409, 19.106], [0.804, 3.304, 20.012], [-0.636, 6.136, 19.91], [-6.461, 4.718, 19.962], [-1.573, 3.664, 21.355], [-3.02, 6.608, 21.255], [-0.171, 0.996, 21.373], [-2.788, 1.21, 22.134], [-4.25, 4.014, 21.991], [-5.66, 7.019, 22.058]]}}], "notes_on_the_results": {"notes": ["at electron barriers under 0.20 eV the Fermi level is inside r²SCAN's own conduction band, whose electrons may hold the barrier up", "in all of its cells the two crystals have mixed, so the interface isn't abrupt: the barrier there is that of the mixed layer found, and not of the contact's own crystal and face, and the interface energy includes the heat of that reaction, as far as this thin cell and short search let it go", "the search could add or remove atoms at the chemical potentials given, as if from a reservoir, and the interface energy includes what that gained; had the two crystals been their only source, with pure elements left over, the same cells would give −0.39 J/m², or less if those elements reacted in turn", "the calculated gap is 0.2 to 0.4 eV narrower than the measured one"]}, "run_times": ["structure search with the learned potential PET-MAD, 4 runs (62 to 145 atoms): 450 to 856 s each on 16 vCPUs (AMD EPYC).", "r²SCAN relaxation in our DFT code, 2 runs (62 to 95 atoms): 50 to 137 s each on 16 vCPUs (AMD EPYC, Intel Xeon).", "r²SCAN single point in our DFT code (62 atoms): 346 s on 16 vCPUs (Intel Xeon).", "r²SCAN single point in our DFT code (95 atoms): 185 s on 16 vCPUs (AMD EPYC)."]}